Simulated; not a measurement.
{"formula": "C6O2F4", "space_group": "P2_1/c", "property": "band gap", "method": {"name": "HSE06, without phonons or spin–orbit coupling, but for the values that name the coupling", "program": "dft", "known_error": ""}, "notes": ["HSE06's band edges were sought on its k-mesh, at points where the ground state's bands lie at or near their edges, and where its own levels pointed to a narrower gap. So a place that symmetry doesn't fix is usually taken from those bands, and is only rough.", "Coordinates of k are in the reciprocal axes of the conventional cell."], "values": {"band_gap_eV": 2.74, "gap_type": "indirect", "valence_top_at": "near k = (0.46, 0.36, −0.1)", "conduction_bottom_at": "zone-boundary point k = (0.5, 0.5, −0.5)", "least_direct_gap_eV": 2.77, "least_direct_gap_at": "zone-boundary point k = (0.5, 0.5, −0.5)", "band_gap_with_spin_orbit_eV": 2.74}, "structure": {"cell": {"a": 6.542, "b": 5.161, "c": 8.63, "beta": 109.07}, "sites": [["C", "4e", 0.0569, 0.2234, 0.1048], ["C", "4e", 0.1696, 0.6681, 0.494], ["C", "4e", 0.2228, 0.0386, 0.0931], ["O", "4e", 0.1041, 0.0833, 0.6901], ["F", "4e", 0.3139, 0.6664, 0.9768], ["F", "4e", 0.4237, 0.0916, 0.1819]], "relaxed_in": "r²SCAN+rVV10", "starting_structure": "a measured one from the Crystallography Open Database"}, "ground_state": {"method": "r²SCAN+rVV10", "program": "dft", "energy_above_hull_meV_per_atom": 407, "band_gap_eV": 1.79, "magnetic_order": "none"}, "notes_on_the_results": {"notes": ["Spin–orbit coupling doesn't change the gap in r²SCAN on this structure, and so is taken not to change HSE06's.", "The remaining notes are on the crystal's structure and ground state.", "Its volume ends 6% smaller than in the measured structure from which it began. The calculation leaves out thermal and zero-point expansion."]}, "run_times": {"this_property": ["HSE06 single point with band energies (24 atoms, 36 k-points, bands at 5 k-points): 21 s on 16 vCPUs (AMD EPYC).", "r²SCAN single point, 2 runs (24 atoms): 11 s (36 k-points) and 36 s (144 k-points) on 4 vCPUs (Intel Xeon).", "r²SCAN single point with band energies (24 atoms, 36 k-points, bands at 100 k-points): 23 s on 4 vCPUs (Intel Xeon 6975P-C).", "r²SCAN single point with band energies, 2 runs (24 atoms, 36 k-points): 4 s (bands at 32 k-points) and 5 s (bands at 25 k-points) on 16 vCPUs (AMD EPYC).", "r²SCAN+SOC single point with band energies (24 atoms, 36 k-points, with a search for the band edges over many further k-points): 25 s on 16 vCPUs (Intel Xeon).", "Together these used 19 vCPU-minutes.", "Of these, the runs added for a study of the band edges with spin–orbit coupling (methods run: r²SCAN, r²SCAN+SOC) used 14 vCPU-minutes.", "A calculation may also rest on runs that weren't added for it."]}}